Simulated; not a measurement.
{"formula": "Ba2Pd6ZnSn", "space_group": "C2/m", "property": "relaxed structure and formation energy", "method": {"name": "r²SCAN", "program": "dft", "known_error": "On alloys and other crystals with few anions or none in our tests, it missed measured formation enthalpies by 0.05 eV per atom and volumes by 1.5% on average. Its competing phases and elements may have used any of our builds. Put on one zero, their energies agreed within 0.13 meV per atom in nine of ten, but about one magnetic run in fifty ended in another state."}, "notes": ["A learned potential took the relaxation's first steps, and DFT finished it. No distortion of lower symmetry was looked for, except any that an order of spins or orbitals brings, so the crystal may be unstable against one.", "The values with spin–orbit coupling rest on a further run, with no atom moved. All the others leave it out.", "The hull is built from a list of measured and predicted phases of these elements, in the same method. Most of those were relaxed by a learned potential and then loosely by DFT, which in a few left the potential's cell as it was.", "In our tests the cohesive energies of 22 transition metals missed by 0.4 eV per atom on average, and a compound carries its elements' errors in proportion.", "The states at the Fermi level are averaged over about 0.1 eV.", "A label such as Pd1 counts that element's sites, in the structure's order.", "Our list of phases has no other structure of this formula, so none was compared.", "r²SCAN puts grey tin, the reference for Sn, about 0.1 eV per atom too far below white tin, the metal (against the real difference in Mehl et al., arXiv:2010.07168). So a metal's formation energy can be about 0.1 eV too high for each Sn atom, as our fit to measured intermetallics also finds, with a wide scatter. That changes its energy above the hull only where elemental Sn is a competing phase."], "values": {"formation_energy_eV_per_atom": -0.582, "energy_above_hull_meV_per_atom": 64, "cohesive_energy_eV_per_atom": 3.92, "band_gap_eV": 0.0, "states_at_fermi_level_per_eV_per_atom": 0.29, "unenhanced_sommerfeld_coefficient_mJ_per_K2_per_mol_of_atoms": 0.68, "density_g_per_cm3": 8.0, "volume_Å3_per_atom": 22.78, "magnetic_order": "none", "formation_energy_with_spin_orbit_eV_per_atom": -0.579, "band_gap_with_spin_orbit_eV": 0.0, "states_at_fermi_level_with_spin_orbit_per_eV_per_atom": 0.29, "dimensions_of_bonding": 3, "is_polar": false, "nearest_neighbours_Å": {"Pd–Zn": 2.56, "Pd–Sn": 2.62, "Ba–Pd": 3.28}, "neighbours": {"Ba": "11 Pd at 3.28 to 3.62 Å, 2 Zn at 3.65 Å and 2 Sn at 3.74 Å [1 more Sn at 4.47 Å]", "Pd1": "1 Zn at 2.59 Å, 4 Pd (2 at 2.68 and 2 at 2.75 Å), 1 Sn at 2.69 Å and 3 Ba (2 at 3.28 and 1 at 3.46 Å) [2 more Pd at 3.37 Å]", "Pd2": "1 Zn at 2.56 Å, 1 Sn at 2.62 Å, 4 Pd (1 at 2.68, 2 at 2.75 and 1 at 2.93 Å) and 4 Ba at 3.32 to 3.62 Å", "Zn": "6 Pd (4 at 2.56 and 2 at 2.59 Å) and 4 Ba at 3.65 Å", "Sn": "6 Pd (4 at 2.62 and 2 at 2.69 Å) and 4 Ba at 3.74 Å [2 more Ba at 4.47 Å]"}, "lowest_mixture_of_other_formulas": [{"formula": "BaPd2", "space_group": "Fd-3m", "share_of_atoms": 0.4, "formation_energy_eV_per_atom": -0.648, "structure_is_from": "the Materials Project"}, {"formula": "BaPd2Sn", "space_group": "Pmmn", "share_of_atoms": 0.267, "formation_energy_eV_per_atom": -0.755, "structure_is_from": "Alexandria"}, {"formula": "PdZn", "space_group": "P4/mmm", "share_of_atoms": 0.2, "formation_energy_eV_per_atom": -0.596, "structure_is_from": "the Materials Project"}, {"formula": "Pd3Sn", "space_group": "Pm-3m", "share_of_atoms": 0.133, "formation_energy_eV_per_atom": -0.5, "structure_is_from": "the Materials Project"}], "energy_above_that_mixture_meV_per_atom": 64}, "structure": {"cell": {"a": 12.547, "b": 5.684, "c": 8.616, "beta": 132.14}, "sites": [["Ba", "4i", 0.2588, 0, 0.7127], ["Pd", "4i", 0.247, 0, 0.1022], ["Pd", "8j", 0.0214, 0.2422, 0.772], ["Zn", "2a", 0, 0, 0], ["Sn", "2d", 0, 0.5, 0.5]], "relaxed_in": "r²SCAN", "before_relaxation": {"source": "a calculated one from the Alexandria database", "space_group": "C2/m", "cell": {"a": 12.692, "b": 5.746, "c": 8.726, "beta": 132.58}, "sites": [["Ba", "4i", 0.2581, 0, 0.7143], ["Pd", "4i", 0.2475, 0, 0.0987], ["Pd", "8j", 0.018, 0.2424, 0.7681], ["Zn", "2a", 0, 0, 0], ["Sn", "2d", 0, 0.5, 0.5]]}}, "notes_on_the_results": {"notes": ["The formation energy is relative to bcc Ba, fcc Pd (ferromagnetic in r²SCAN, unlike the real metal; the moments lower that metal by about 10 meV per Pd atom), hcp Zn and grey Sn.", "No lower state came from starting with parallel spins.", "Its electrons could fill whole bands, but these overlap the next by at least 1.06 eV."]}, "run_times": {"relaxation_and_ground_state": ["The learned potential PET-MAD, first guess at the structure, which DFT may not use (10 atoms): 15 s on 4 vCPUs (AMD EPYC).", "r²SCAN single point, 2 runs (10 atoms): 17 s (144 k-points, light settings) and 20 s (45 k-points, spin-polarised) on 4 vCPUs (Intel Xeon).", "r²SCAN single point, 3 runs (10 atoms): from 15 s (144 k-points, spin-polarised, light settings) to 51 s (384 k-points) on 16 vCPUs (Intel Xeon), summing to 81 s.", "r²SCAN relaxation (10 atoms, 180 k-points, 5 steps): 12 s on 16 vCPUs (AMD EPYC).", "r²SCAN single point with band energies (10 atoms, 200 k-points, bands at 300 k-points): 20 s on 16 vCPUs (AMD EPYC).", "r²SCAN single point with density of states (10 atoms, 100 k-points, 800-point k-mesh for the density of states): 11 s on 16 vCPUs (AMD EPYC).", "r²SCAN+SOC single point with density of states (10 atoms, 100 k-points, 800-point k-mesh for the density of states): 1.8 min on 16 vCPUs (Intel Xeon).", "Together these used 65 vCPU-minutes."]}}